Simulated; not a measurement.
{"formula": "CaLa2RuO6", "space_group": "P2_1/c", "property": "Mössbauer parameters", "of": {"nucleus": "99Ru"}, "method": {"name": "r²SCAN", "program": "dft", "known_error": "In our tests its isomer shifts missed 11 measured ones by 0.06 mm/s on average, of a range of 1.9."}, "notes": ["The parameters are for atoms at rest. Velocities are for the γ ray of 89.4 keV. The coupling is eQVzz, for the excited level's tabulated quadrupole moment Q of +231 mb (Stone, IAEA, INDC(NDS)-0833, 2021).", "The hyperfine field rests on the calculated magnetic order, leaves out its orbital and dipolar parts, which can be as large, and isn't given as a value. In our tests on two oxides, with parallel spins, it was 0.9 and 2.9 times the measured one.", "The isomer shift is against Ru metal, from the density at the nucleus by a straight line that is fitted to the measured shifts of 11 sites. Four of those are complex ions, which we calculated in salts of our own choice. We haven't compared this nucleus's calculated couplings with measured ones.", "The gradients are those of the magnetic state, whose order, uneven filling of the orbitals or slight distortion can give a site a gradient or an asymmetry that the structure's symmetry forbids.", "The gradient at Ru depends on how its open d shell is filled, which spin–orbit coupling, left out here, can change. In our tests on four salts of Fe with nearly degenerate d orbitals, the splittings were mostly 1.6 to 3 times too large.", "Where the asymmetry is near 1, the signs and Vzz's axis say little.", "The remaining notes are on the crystal's structure and ground state.", "r²SCAN can choose the wrong magnetic order, or give one to a crystal that really has none."], "caution": "The crystal's structure or ground state is in some doubt; see the notes after the results.", "values": {"sites": {"Ru": {"isomer_shift_mm_per_s": -0.26, "quadrupole_coupling_mm_per_s": 1.28, "Vzz_1e21_V_per_m2": 16.6, "asymmetry": 0.93, "Vzz_axis": "at 36° to its shortest bond (to O)", "contact_hyperfine_field_T": null}}}, "structure": {"cell": {"a": 5.694, "b": 5.899, "c": 9.863, "beta": 124.31}, "sites": [["Ca", "2a", 0, 0, 0], ["La", "4e", 0.2669, 0.0605, 0.7516], ["Ru", "2d", 0.5, 0, 0.5], ["O", "4e", 0.1579, 0.0364, 0.2677], ["O", "4e", 0.2638, 0.6811, 0.0503], ["O", "4e", 0.3821, 0.2137, 0.0628]], "relaxed_in": "r²SCAN", "starting_structure": "a calculated one from the Alexandria database"}, "ground_state": {"method": "r²SCAN", "program": "dft", "energy_above_hull_meV_per_atom": 8, "magnetic_order": "ferromagnetic"}, "notes_on_the_results": {"notes": ["At Ru the calculation gives a contact hyperfine field of −36.7 T, counted as positive along the crystal's net spin moment.", "By Löwdin's projections, Ru's d orbitals hold 6.18 electrons, and dxy + dx²−y² − (dxz + dyz)/2 − dz² is +0.54, with z along the axis of Vzz. These counts move charge from anions to cations, so they compare only between sites with like neighbours, and to about 0.03 electron. A positive imbalance makes Vzz more positive, but uneven p orbitals, which aren't counted, often outweigh it.", "The remaining notes are on the crystal's structure and ground state.", "Without a U, the gap in r²SCAN of a compound with moments on an open d shell can be several times too narrow.", "The ground state leaves out spin–orbit coupling, which is strong on Ru, and can change or remove the moments, and with them the order and any gap."]}, "run_times": {"this_property": ["r²SCAN single point with electric field gradients (20 atoms, 160 k-points, spin-polarised): 45 s on 16 vCPUs (AMD EPYC).", "r²SCAN single point (20 atoms, 160 k-points, spin-polarised): 47 s on 16 vCPUs (AMD EPYC).", "Together these used 25 vCPU-minutes."]}}